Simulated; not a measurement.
{"material": "amorphous Al₂O₃ on monolayer WS₂", "family": "amorphous insulators on monolayer channels", "design": {"channel": "WS2", "host": "Al", "guest": null, "share": 0.3, "nitrogen": 0}, "what": "one periodic stack of amorphous Al₂O₃ and monolayer WS₂, with two interfaces", "formula": "Al54W12H8O85S24", "method": "A stack is periodic, with one perfect trigonal prismatic sheet of 12 formula units between the two faces of a film of the insulator. The film was melted and quenched alone by the learned potential PET-MAD, with every mass set to 25 u, and four hydrogens on each face, which extra anions balance (two H₂O in an oxide). Restraints kept it within 21 Å, the anions apart, and each hydrogen on an anion near its face. That potential, with D3's dispersion, laid the sheet on the film and set the stack's height. Then r²SCAN+rVV10 relaxed its atoms for up to about eight steps at Γ, and r²SCAN at one other k-point lined up the sheet and the film's middle by the potentials at their atoms. The insulator's edges are medians over 6 cells of the glass alone, which PET-MAD quenched and r²SCAN relaxed. They are from PBE0 with 1/ε∞ of exact exchange, in one snapshot of PET-MAD's zero-point and 300 K vibrations. The sheet is cut from the 2H crystal, as r²SCAN+rVV10 relaxes that. Its edges are the free sheet's in HSE06, each moved as spin–orbit coupling moves r²SCAN's. The code is our DFT code, but for the crystal, the spin–orbit shifts and the glass's ε∞, which are VASP's.", "check_against_measurements": {"summary": "This method failed its check, against 20 barriers for holes by photoemission on MoS₂ and WS₂ of one or more layers. A change of insulator was 1.31 eV off (root mean square), where 0.5 was allowed and predicting no change gives 1.28. The values were 1.0 eV off, and the worst, one each of TiO₂ and ZnO, 2.5 eV. Three changes of channel on silica were 0.95 eV off, against 0.57. Six conduction edges by internal photoemission were from 0.4 eV too low to 1.4 eV too high. These figures are from before hydrogen was tethered to the anions in the melt. The channel's gap, which the barrier for electrons subtracts, is unchecked, as are the density, the permittivity and the bonds.", "properties": {}}, "caveats": ["The barriers rest on the dipoles of the film's faces, which the potential and the assumed amount of hydrogen set, and the standard errors leave that out. The potential feels no long-range field, and nothing keeps a film unpolarised. So a stack's barriers are for the film's middle, between faces whose own can differ by 2 eV. An insulator that is grown on a sheet may meet it quite differently, and its screening of the sheet's gap isn't included.", "A stack has a gap if r²SCAN gives it over 0.3 eV at its one k-point. The others are averaged in, and the mean is unsound if they are the majority.", "By our own rule, a cell is partly crystallised if its cations' strongest Bragg peak is over half a perfect crystal's. Glassy ones have 0.15 to 0.4 of it, and some lie between.", "The hybrid's gaps of these glasses can miss those of real films by about 2 eV either way. Silica's is 9.9 eV against a measured 8.9 (Afanas'ev and Stesmans, 2000).", "The quick quench leaves defects in some films, such as molecules of water, or silicon with under four anions."], "against_photoemission": "In this design's mean, the barrier for holes is 0.54 eV above one group's measured value.", "this_stack": {"electron_barrier_ev": 2.317, "hole_barrier_ev": 2.843, "r2scan_gap_at_one_k_point_ev": 1.858}, "mean_of_all_stacks": {"electron_barrier_ev": 1.828, "hole_barrier_ev": 3.332, "percent_with_a_gap": 100.0}, "partly_crystallised": false, "strongest_bragg_peak_of_the_cations": 0.198, "closest_pair_across_without_hydrogen": {"atoms": "S–O", "angstrom": 2.89}, "hydrogens_on_no_anion": 0, "quench_ps": 14.4, "structure_from_learned_potential": {"lattice_angstrom": [[10.97, 0.0, 0.0], [-5.485, 9.5, 0.0], [0.0, 0.0, 26.331]], "sites_fractional": [["W", 0.1801, 0.6971, 0.0551], ["S", 0.8474, 0.3629, 0.9957], ["S", 0.847, 0.3651, 0.1144], ["W", 0.347, 0.0305, 0.0553], ["S", 0.015, 0.6974, 0.9951], ["S", 0.0134, 0.697, 0.1143], ["W", 0.1805, 0.1967, 0.0555], ["S", 0.8474, 0.8648, 0.9956], ["S", 0.8475, 0.8629, 0.1144], ["W", 0.3458, 0.5292, 0.0561], ["S", 0.0141, 0.197, 0.9962], ["S", 0.0137, 0.1968, 0.1148], ["W", 0.5135, 0.8654, 0.0559], ["S", 0.1807, 0.5296, 0.9962], ["S", 0.1796, 0.5306, 0.1149], ["W", 0.5142, 0.3642, 0.0549], ["S", 0.1811, 0.0314, 0.9958], ["S", 0.1799, 0.0298, 0.1145], ["W", 0.6821, 0.698, 0.0549], ["S", 0.347, 0.3642, 0.9963], ["S", 0.3484, 0.3638, 0.1148], ["W", 0.847, 0.0301, 0.0554], ["S", 0.5122, 0.6979, 0.9979], ["S", 0.5149, 0.6971, 0.1146], ["W", 0.6807, 0.1972, 0.0554], ["S", 0.3473, 0.864, 0.9959], ["S", 0.346, 0.8639, 0.1148], ["W", 0.8492, 0.5312, 0.0544], ["S", 0.5141, 0.1975, 0.996], ["S", 0.5141, 0.1984, 0.1145], ["W", 0.0143, 0.8636, 0.0548], ["S", 0.6815, 0.5309, 0.9954], ["S", 0.6833, 0.5322, 0.1129], ["W", 0.0134, 0.3634, 0.0555], ["S", 0.6803, 0.0302, 0.9962], ["S", 0.6808, 0.031, 0.1149], ["Al", 0.2035, 0.6746, 0.4272], ["Al", 0.8371, 0.9492, 0.8248], ["O", 0.0202, 0.5606, 0.4089], ["O", 0.6331, 0.1605, 0.348], ["Al", 0.0757, 0.5125, 0.344], ["Al", 0.5356, 0.8365, 0.7163], ["Al", 0.2252, 0.6991, 0.6625], ["O", 0.1334, 0.2826, 0.6078], ["Al", 0.6729, 0.7155, 0.6374], ["O", 0.101, 0.366, 0.7339], ["Al", 0.8669, 0.4826, 0.6068], ["Al", 0.0545, 0.7059, 0.7538], ["O", 0.363, 0.7027, 0.4601], ["O", 0.2458, 0.0822, 0.7345], ["O", 0.8618, 0.1074, 0.3976], ["O", 0.9822, 0.8051, 0.4947], ["O", 0.8532, 0.8004, 0.6336], ["O", 0.2433, 0.3337, 0.3598], ["Al", 0.657, 0.1149, 0.7962], ["O", 0.0213, 0.8099, 0.7102], ["O", 0.4672, 0.1734, 0.5408], ["O", 0.1724, 0.8117, 0.8059], ["Al", 0.4421, 0.4264, 0.8574], ["Al", 0.1185, 0.4215, 0.5825], ["O", 0.8725, 0.4868, 0.6761], ["Al", 0.5257, 0.7194, 0.4469], ["O", 0.606, 0.5481, 0.6645], ["O", 0.2893, 0.5648, 0.5549], ["Al", 0.336, 0.9965, 0.4248], ["O", 0.2373, 0.035, 0.4687], ["O", 0.4612, 0.8838, 0.555], ["O", 0.7324, 0.2981, 0.7981], ["O", 0.4793, 0.542, 0.3046], ["Al", 0.3178, 0.5034, 0.334], ["O", 0.5616, 0.6939, 0.7447], ["Al", 0.3235, 0.727, 0.5231], ["O", 0.1868, 0.4902, 0.2899], ["Al", 0.0035, 0.6802, 0.5226], ["O", 0.3058, 0.266, 0.8717], ["O", 0.5933, 0.4769, 0.2144], ["Al", 0.0462, 0.9644, 0.4618], ["Al", 0.451, 0.5573, 0.5515], ["Al", 0.5069, 0.3022, 0.589], ["Al", 0.9515, 0.1857, 0.746], ["O", 0.3715, 0.2197, 0.6369], ["O", 0.8909, 0.4913, 0.5072], ["O", 0.7205, 0.1615, 0.5298], ["O", 0.9055, 0.3484, 0.5939], ["O", 0.1461, 0.9785, 0.8695], ["O", 0.5334, 0.6013, 0.4924], ["O", 0.4392, 0.3956, 0.5597], ["Al", 0.4676, 0.1275, 0.3253], ["O", 0.2485, 0.5902, 0.3736], ["O", 0.573, 0.2498, 0.6973], ["O", 0.9145, 0.8938, 0.4109], ["O", 0.6283, 0.4897, 0.8415], ["Al", 0.8235, 0.9731, 0.441], ["O", 0.0147, 0.0914, 0.3212], ["Al", 0.2922, 0.2332, 0.3996], ["O", 0.6728, 0.8696, 0.6638], ["O", 0.1179, 0.1457, 0.4205], ["O", 0.6367, 0.0718, 0.628], ["O", 0.1939, 0.8198, 0.6345], ["O", 0.9396, 0.0307, 0.494], ["O", 0.4822, 0.2716, 0.2934], ["Al", 0.6694, 0.1565, 0.689], ["Al", 0.7474, 0.4628, 0.7998], ["O", 0.6525, 0.8852, 0.4563], ["Al", 0.5323, 0.0551, 0.5192], ["Al", 0.336, 0.194, 0.5041], ["O", 0.0819, 0.0073, 0.6327], ["Al", 0.1408, 0.1359, 0.8521], ["O", 0.9562, 0.0569, 0.8773], ["O", 0.1252, 0.6201, 0.721], ["O", 0.1138, 0.2042, 0.7947], ["O", 0.5391, 0.6095, 0.3986], ["O", 0.498, 0.0224, 0.8285], ["Al", 0.1756, 0.8309, 0.3295], ["O", 0.6682, 0.7895, 0.8362], ["O", 0.4126, 0.7818, 0.6637], ["Al", 0.0641, 0.979, 0.7351], ["O", 0.404, 0.3252, 0.4534], ["Al", 0.2071, 0.1746, 0.6099], ["Al", 0.5399, 0.8649, 0.6136], ["Al", 0.6913, 0.4387, 0.6811], ["Al", 0.5632, 0.4432, 0.2791], ["O", 0.4727, 0.0114, 0.4595], ["O", 0.9688, 0.3276, 0.3524], ["O", 0.6047, 0.0227, 0.7337], ["O", 0.3829, 0.7394, 0.8578], ["Al", 0.6366, 0.6563, 0.3397], ["Al", 0.9049, 0.9816, 0.6452], ["Al", 0.8692, 0.3161, 0.5017], ["O", 0.9595, 0.6585, 0.5888], ["O", 0.3665, 0.1312, 0.3809], ["Al", 0.9163, 0.9117, 0.3445], ["O", 0.9183, 0.6236, 0.8008], ["O", 0.8815, 0.072, 0.5927], ["Al", 0.2432, 0.3647, 0.7663], ["O", 0.814, 0.0833, 0.7954], ["Al", 0.4796, 0.6966, 0.8074], ["Al", 0.0122, 0.4394, 0.6941], ["O", 0.1644, 0.701, 0.5002], ["Al", 0.8532, 0.4862, 0.4382], ["O", 0.7274, 0.5701, 0.3132], ["O", 0.5252, 0.574, 0.9009], ["O", 0.7426, 0.8291, 0.3286], ["O", 0.711, 0.5062, 0.431], ["O", 0.384, 0.3681, 0.7288], ["O", 0.3322, 0.959, 0.3052], ["O", 0.0548, 0.6424, 0.3113], ["Al", 0.3886, 0.2115, 0.7038], ["O", 0.377, 0.5008, 0.8096], ["O", 0.0128, 0.8381, 0.3179], ["O", 0.6763, 0.493, 0.7445], ["O", 0.8581, 0.2475, 0.7015], ["O", 0.8743, 0.7522, 0.8819], ["O", 0.4086, 0.7808, 0.768], ["Al", 0.3554, 0.8601, 0.8145], ["Al", 0.787, 0.2119, 0.3793], ["O", 0.0261, 0.3146, 0.5217], ["O", 0.894, 0.6487, 0.2249], ["Al", 0.0435, 0.2145, 0.3733], ["O", 0.1886, 0.1544, 0.5429], ["Al", 0.0329, 0.8157, 0.6371], ["Al", 0.0121, 0.8058, 0.8378], ["O", 0.9578, 0.0501, 0.7091], ["O", 0.2244, 0.8309, 0.3963], ["O", 0.5574, 0.7089, 0.59], ["O", 0.8086, 0.3048, 0.4384], ["Al", 0.9085, 0.6632, 0.2897], ["Al", 0.5571, 0.4962, 0.4462], ["O", 0.6797, 0.3945, 0.611], ["Al", 0.0234, 0.1552, 0.5411], ["Al", 0.5456, 0.5339, 0.7282], ["O", 0.1281, 0.5214, 0.6383], ["Al", 0.7893, 0.1644, 0.5907], ["Al", 0.6987, 0.6624, 0.8705], ["O", 0.9664, 0.9138, 0.7955], ["H", 0.0949, 0.1112, 0.3007], ["H", 0.7975, 0.6001, 0.2129], ["H", 0.1499, 0.431, 0.2607], ["H", 0.5659, 0.3918, 0.1959], ["H", 0.4148, 0.768, 0.8921], ["H", 0.4916, 0.607, 0.9291], ["H", 0.2401, 0.9994, 0.8778], ["H", 0.9443, 0.0059, 0.9088]]}, "structure_after_r2scan": {"lattice_angstrom": [[10.97, 0.0, 0.0], [-5.485, 9.5, 0.0], [0.0, 0.0, 26.331]], "sites_fractional": [["W", 0.2087, 0.7396, 0.0555], ["S", 0.8758, 0.4057, 0.9957], ["S", 0.8753, 0.4071, 0.1151], ["W", 0.3751, 0.0727, 0.0556], ["S", 0.0434, 0.7401, 0.9953], ["S", 0.0421, 0.7391, 0.1151], ["W", 0.208, 0.2387, 0.0562], ["S", 0.8762, 0.9072, 0.996], ["S", 0.8752, 0.9052, 0.115], ["W", 0.3747, 0.572, 0.0561], ["S", 0.0422, 0.2391, 0.9962], ["S", 0.0412, 0.2392, 0.1156], ["W", 0.5418, 0.9072, 0.0558], ["S", 0.2087, 0.5723, 0.9961], ["S", 0.2081, 0.5728, 0.1154], ["W", 0.5426, 0.4067, 0.0556], ["S", 0.2087, 0.0733, 0.9962], ["S", 0.2083, 0.0716, 0.1155], ["W", 0.7092, 0.7395, 0.0551], ["S", 0.3734, 0.404, 0.9971], ["S", 0.3757, 0.4058, 0.1157], ["W", 0.8751, 0.0728, 0.0557], ["S", 0.5409, 0.7405, 0.9967], ["S", 0.5428, 0.7397, 0.1152], ["W", 0.7091, 0.2398, 0.0554], ["S", 0.3752, 0.9065, 0.9958], ["S", 0.3749, 0.9061, 0.1153], ["W", 0.8766, 0.5736, 0.0549], ["S", 0.542, 0.2397, 0.996], ["S", 0.5423, 0.2396, 0.115], ["W", 0.0424, 0.9056, 0.0554], ["S", 0.7093, 0.5724, 0.9955], ["S", 0.711, 0.5747, 0.1142], ["W", 0.0418, 0.4059, 0.0557], ["S", 0.7088, 0.073, 0.9959], ["S", 0.7086, 0.0732, 0.1153], ["Al", 0.1979, 0.6643, 0.4266], ["Al", 0.8303, 0.9411, 0.8243], ["O", 0.0152, 0.5496, 0.4082], ["O", 0.627, 0.1491, 0.3471], ["Al", 0.0705, 0.5014, 0.3434], ["Al", 0.5275, 0.8265, 0.7161], ["Al", 0.2172, 0.6891, 0.6627], ["O", 0.128, 0.2738, 0.609], ["Al", 0.6652, 0.7037, 0.6371], ["O", 0.0941, 0.3566, 0.734], ["Al", 0.8592, 0.472, 0.6071], ["Al", 0.0459, 0.6954, 0.7542], ["O", 0.3561, 0.6908, 0.4596], ["O", 0.2382, 0.0724, 0.7347], ["O", 0.8543, 0.0945, 0.3962], ["O", 0.9792, 0.798, 0.4955], ["O", 0.8455, 0.7891, 0.6339], ["O", 0.2377, 0.322, 0.3591], ["Al", 0.6495, 0.1055, 0.7965], ["O", 0.0132, 0.7996, 0.7107], ["O", 0.4589, 0.1604, 0.5414], ["O", 0.1642, 0.8017, 0.8064], ["Al", 0.4347, 0.4198, 0.8587], ["Al", 0.1107, 0.4101, 0.5829], ["O", 0.8648, 0.4767, 0.6764], ["Al", 0.519, 0.7077, 0.4462], ["O", 0.5986, 0.5371, 0.6649], ["O", 0.2814, 0.5521, 0.5545], ["Al", 0.3299, 0.9874, 0.4248], ["O", 0.2326, 0.0291, 0.4682], ["O", 0.4543, 0.8721, 0.5547], ["O", 0.7229, 0.2882, 0.7992], ["O", 0.4739, 0.5298, 0.3038], ["Al", 0.3115, 0.4911, 0.333], ["O", 0.5525, 0.6835, 0.7445], ["Al", 0.3162, 0.7148, 0.5226], ["O", 0.1801, 0.4769, 0.2889], ["Al", 0.997, 0.6701, 0.5225], ["O", 0.2973, 0.2597, 0.8734], ["O", 0.5903, 0.4663, 0.2131], ["Al", 0.041, 0.9556, 0.4619], ["Al", 0.4423, 0.5435, 0.5509], ["Al", 0.4994, 0.2902, 0.5892], ["Al", 0.9443, 0.1767, 0.7461], ["O", 0.3639, 0.211, 0.6371], ["O", 0.8859, 0.4804, 0.5065], ["O", 0.7128, 0.1507, 0.5297], ["O", 0.8974, 0.3373, 0.5946], ["O", 0.1387, 0.971, 0.87], ["O", 0.5264, 0.59, 0.492], ["O", 0.4303, 0.3803, 0.5577], ["Al", 0.4611, 0.1162, 0.3243], ["O", 0.2439, 0.5801, 0.3725], ["O", 0.5651, 0.2389, 0.6975], ["O", 0.9099, 0.8836, 0.4106], ["O", 0.6203, 0.4818, 0.8426], ["Al", 0.8168, 0.9614, 0.4402], ["O", 0.0091, 0.0799, 0.321], ["Al", 0.2851, 0.2219, 0.3999], ["O", 0.6653, 0.8585, 0.6633], ["O", 0.111, 0.1377, 0.421], ["O", 0.63, 0.0614, 0.6281], ["O", 0.1863, 0.8106, 0.6351], ["O", 0.9307, 0.0189, 0.4935], ["O", 0.4777, 0.2594, 0.2911], ["Al", 0.6619, 0.1458, 0.689], ["Al", 0.7387, 0.4532, 0.8007], ["O", 0.6461, 0.8732, 0.4554], ["Al", 0.5242, 0.0438, 0.5192], ["Al", 0.3303, 0.1875, 0.5049], ["O", 0.0739, 0.9967, 0.6336], ["Al", 0.1334, 0.1288, 0.853], ["O", 0.9481, 0.0474, 0.8771], ["O", 0.1169, 0.6101, 0.7212], ["O", 0.1063, 0.1956, 0.7954], ["O", 0.535, 0.5989, 0.3981], ["O", 0.491, 0.0114, 0.829], ["Al", 0.1702, 0.8202, 0.3292], ["O", 0.6608, 0.7815, 0.8359], ["O", 0.4049, 0.7712, 0.6636], ["Al", 0.0563, 0.9689, 0.735], ["O", 0.3985, 0.3153, 0.4531], ["Al", 0.1985, 0.1635, 0.6104], ["Al", 0.5321, 0.8524, 0.6132], ["Al", 0.6838, 0.4282, 0.6816], ["Al", 0.5579, 0.4318, 0.2778], ["O", 0.4658, 0.0007, 0.4594], ["O", 0.9626, 0.3166, 0.3519], ["O", 0.5975, 0.0123, 0.7338], ["O", 0.3763, 0.7308, 0.8582], ["Al", 0.6311, 0.6443, 0.339], ["Al", 0.896, 0.9702, 0.6454], ["Al", 0.8617, 0.3041, 0.5012], ["O", 0.9523, 0.6474, 0.5887], ["O", 0.3594, 0.1204, 0.3799], ["Al", 0.9103, 0.9002, 0.3442], ["O", 0.9096, 0.6143, 0.8013], ["O", 0.8747, 0.0614, 0.5926], ["Al", 0.2359, 0.3555, 0.7669], ["O", 0.8074, 0.0756, 0.7955], ["Al", 0.4719, 0.688, 0.807], ["Al", 0.005, 0.4295, 0.6942], ["O", 0.1578, 0.6904, 0.5001], ["Al", 0.8484, 0.4748, 0.4376], ["O", 0.7218, 0.5578, 0.3124], ["O", 0.5201, 0.569, 0.9022], ["O", 0.7373, 0.8169, 0.3274], ["O", 0.7059, 0.4949, 0.4311], ["O", 0.3765, 0.3584, 0.7296], ["O", 0.3265, 0.947, 0.3041], ["O", 0.05, 0.6316, 0.3107], ["Al", 0.3812, 0.2016, 0.704], ["O", 0.3693, 0.4925, 0.8105], ["O", 0.0074, 0.8272, 0.3177], ["O", 0.6674, 0.4814, 0.7451], ["O", 0.8503, 0.2381, 0.7022], ["O", 0.8672, 0.746, 0.8827], ["O", 0.4002, 0.7714, 0.7679], ["Al", 0.3472, 0.8502, 0.8145], ["Al", 0.7808, 0.2, 0.3785], ["O", 0.0176, 0.3023, 0.5222], ["O", 0.8902, 0.6402, 0.2245], ["Al", 0.0375, 0.2036, 0.3728], ["O", 0.1795, 0.1421, 0.5433], ["Al", 0.0248, 0.8051, 0.6372], ["Al", 0.0045, 0.7973, 0.8382], ["O", 0.9489, 0.0396, 0.7094], ["O", 0.2183, 0.8213, 0.3962], ["O", 0.5479, 0.6945, 0.59], ["O", 0.8033, 0.2931, 0.4378], ["Al", 0.9038, 0.6528, 0.2896], ["Al", 0.5518, 0.4855, 0.4459], ["O", 0.6719, 0.3843, 0.6113], ["Al", 0.0144, 0.1423, 0.5406], ["Al", 0.5384, 0.524, 0.7284], ["O", 0.1208, 0.5118, 0.6383], ["Al", 0.7821, 0.1535, 0.5906], ["Al", 0.692, 0.6555, 0.8705], ["O", 0.9589, 0.9044, 0.7956], ["H", 0.0892, 0.0991, 0.3003], ["H", 0.7928, 0.5894, 0.2135], ["H", 0.1398, 0.4121, 0.2613], ["H", 0.5649, 0.38, 0.1955], ["H", 0.4157, 0.7682, 0.891], ["H", 0.484, 0.6088, 0.9266], ["H", 0.2324, 0.9919, 0.8787], ["H", 0.9356, 0.9912, 0.9073]]}, "definitions": "The barrier for holes is the channel's valence edge less the insulator's, and that for electrons is the insulator's conduction edge less the channel's. By our own rule, the glass's valence edge passes over one filled level for every 20 anions, which in oxides usually puts it 0.2 to 0.7 eV under the highest, and with nitrogen can put it further. Its conduction edge passes over up to as many empty levels that are spread over fewer than ten atoms.", "run_times": ["r²SCAN and HSE06 on the channel in our DFT code, 2 runs (3 to 12 atoms): 22 to 28 s each on 16 vCPUs (AMD EPYC, Intel Xeon).", "melt, quench and vibrations of the glass with PET-MAD, 6 runs (125 atoms): 1,840 to 2,189 s each on 4 vCPUs (Intel Xeon).", "r²SCAN relaxation of the glass in our DFT code, 6 runs (125 atoms): 111 to 282 s each on 16 vCPUs (AMD EPYC, Intel Xeon).", "levels of the glass in our DFT code, once with HSE06 and twice with dielectric-dependent PBE0, 6 runs (125 atoms): 141 to 354 s each on 16 vCPUs (AMD EPYC, Intel Xeon).", "melt and quench of the film with PET-MAD, 16 runs (147 atoms): 1,291 to 2,036 s each on 4 vCPUs (AMD EPYC, Intel Xeon).", "relaxation of the sheet on the film with PET-MAD and D3, 16 runs (183 atoms): 324 to 704 s each on 4 vCPUs (AMD EPYC, Intel Xeon).", "r²SCAN+rVV10 relaxation of the stack in our DFT code, 16 runs (183 atoms): 49 to 103 s each on 16 vCPUs (AMD EPYC, Intel Xeon)."]}